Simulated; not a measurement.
{"formula": "Co2MnTe6", "space_group": "C2/m", "property": "magnetocrystalline anisotropy and orbital moments", "method": {"name": "r²SCAN with spin–orbit coupling, in the projected form, by second variation, summed by tetrahedra", "program": "dft", "known_error": "On 20 ferromagnetic metals in our tests, given their measured structures and orders, it had the measured easy direction for 16 and the anisotropy constant within a factor of two for 10, but another order can reverse its sign. r²SCAN has no unique form for spins that can tilt. On 60 random magnets with small cells, in the DFT code but with smearing, older PAW data and coarser k-meshes, the spin–orbit part in its multicollinear form, which we trust less, differed from the projected form's by a median of 21%, and had the other sign for 6. In the projected form, second variation came within 10% of self-consistent runs for 56 of the 58 of those that had both."}, "notes": ["The anisotropy is for 0 K, and includes the dipolar energy. We haven't tested the orbital moments against measurements.", "An element's sites are numbered as they come in the structure.", "The remaining notes are on the crystal's structure and ground state.", "r²SCAN+rVV10 can give a metal moments that are too large, or that the real one lacks, and can choose the wrong order."], "caution": "Some of these results are doubtful; see the notes after them.", "values": {"anisotropy_constant_MJ_per_m3": 0.097, "anisotropy_energy_meV_per_magnetic_atom": 0.13, "easy_axis": "[4 0 −1]", "hard_axis": "[102]", "direction_is_clear_of_the_k_point_error": false, "spin_magnetisation_T": 0.14, "orbital_moments_μB": {"spins along [4 0 −1]": {"Co": 0.008, "Mn": 0.063, "Te1": 0.009, "Te3": 0.015}, "spins along b": {"Co": 0.015, "Mn": 0.056, "Te1": 0.011, "Te3": 0.013}}}, "structure": {"cell": {"a": 12.409, "b": 3.74, "c": 10.569, "beta": 115.77}, "sites": [["Co", "4i", 0.3373, 0, 0.6696], ["Mn", "2a", 0, 0, 0], ["Te", "4i", 0.0088, 0, 0.2577], ["Te", "4i", 0.3175, 0, 0.4205], ["Te", "4i", 0.3309, 0, 0.9069]], "relaxed_in": "r²SCAN+rVV10", "starting_structure": "a calculated one from the Alexandria database"}, "ground_state": {"method": "r²SCAN+rVV10", "program": "dft", "energy_above_hull_meV_per_atom": 44, "magnetic_order": "ferromagnetic", "kind_of_order_is_decided_in_this_method": false}, "notes_on_the_results": {"notes": ["Spin–orbit coupling is added to the collinear state by second variation. In r²SCAN the spin moments within atomic spheres are Co −0.06, Mn 3.37, Te1 −0.07, Te3 −0.10 μB.", "The easiest direction comes out as [4 0 −1]. Spins along b cost 0.133 meV per magnetic atom more, and along [102], the hardest, 1.144. The barrier between the first two is K = 0.097 MJ/m³, to within about 0.080 from the k-points and how they are summed. K is too near its error, so which direction is easier isn't settled.", "In meV per magnetic atom, the energy along b less that along [4 0 −1] is made of +0.122 from spin–orbit coupling in second variation with smearing, +0.040 from removing the smearing and −0.029 from the dipolar fields between the atoms (without a sample's shape). Half the change in each element's spin–orbit energy is Co +0.040, Mn +0.018, Te +0.220. That splits what two elements cause together equally between them, and would add up to the first part if second order were exact. Here the shares add up to +0.278, which is far from it, so they are at best a rough guide to which element causes the anisotropy.", "Orbital moments are means over a site's atoms, projected on orthogonalised (Löwdin) atomic orbitals, in second variation, and positive where parallel to the atom's spin.", "The anisotropy field 2|K|/M would be 1.68 T and the hardness 2.41, but no field, magnetic hardness or energy product is given as a value, since K's sign isn't settled.", "The dipolar part is summed over the spin density of the run without spin–orbit coupling. It leaves out each atom's field on itself, taking an atom to be all the points that lie nearest to it.", "In its projected form, r²SCAN sees the spin density only along the direction that is being tested, so a tilt of the spins away from that direction has no exchange field.", "The finest k-mesh has 4,860 points. The directions' energies are summed on it by tetrahedra, which have no smearing but converge more slowly with the k-mesh. The density, the spin and orbital moments and the elements' shares have a Gaussian smearing of 0.1 eV. The PAW data and the cutoff, of 561 eV, are the defaults of the DFT code.", "The remaining notes are on the crystal's structure and ground state.", "Started from a learned potential's guess instead, DFT relaxes the crystal into another form, with space group C2/m and 23.81 Å³ per atom, which is 14 meV per atom lower, and which the energy above the hull doesn't count.", "The magnetic order is undecided, since the lowest states are too close to rank with confidence."]}, "run_times": {"this_property": ["r²SCAN single point (9 atoms, 180 k-points, spin-polarised): 59 s on 8 vCPUs (Intel Xeon).", "NumPy and SciPy, dipolar sum over the spin density: 6 s on 8 vCPUs (Intel Xeon).", "r²SCAN single point with force-theorem magnetic anisotropy, continued from the converged state, 2 runs (9 atoms, 180 k-points, spin-polarised): 4.1 min (1,440-point k-mesh for the non-self-consistent bands) and 8.9 min (4,860-point k-mesh for the non-self-consistent bands) on 8 vCPUs (Intel Xeon).", "Together these used 1.9 vCPU-hours."]}}